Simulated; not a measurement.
{"formula": "Ba3S4I2", "space_group": "C2/c", "property": "surface energy and band edges", "of": {"face": "(0 0 1)", "termination": "half a plane of S, with I at 0.65 Å, S at 0.84 Å, 3 Ba at 2.04 Å, S at 3.25 Å, I at 3.44 Å and 2 S at 4.05 Å beneath it as cut"}, "method": {"name": "r²SCAN+rVV10 on a slab, with HSE06 for the band edges that are marked so", "program": "dft", "known_error": "In our tests on ten faces, ionisation energies were on average 0.4 eV off in HSE06 and 0.8 in r²SCAN, and up to 1.1 and 1.7 too low (MgO), and seven faces' affinities 0.3 and 0.4 eV off on average, and up to 0.9 and 1.2; the surface energy is untested."}, "notes": ["The band edges are the crystal's own, and leave out the face's states in the gap.", "The cut leaves half of one plane on each side, and a face that ends in a whole plane can have very different values.", "The slab is bare and stoichiometric. A learned potential (PET-OMat) chose its cut and starting positions, from which r²SCAN+rVV10 relaxed it, with its middle held. A reconstruction may have been missed.", "The values leave out spin–orbit coupling.", "The remaining notes are on the crystal's structure and ground state.", "The gap in r²SCAN+rVV10 is typically 20 to 30% too narrow, by our tests."], "caution": "Some of these results are doubtful; see the notes after them.", "values": {"surface_energy_J_per_m2": 0.5, "ionisation_energy_eV": 5.93, "electron_affinity_eV": 3.46, "ionisation_energy_hse06_eV": 6.39, "electron_affinity_hse06_eV": 3.13, "gap_at_face_eV": 2.0, "filled_surface_states_above_valence_top_eV": 0.47, "tensile_surface_stress_averaged_over_directions_N_per_m": 0.5, "outer_atoms_move_out_from_slab_middle_A": {"S": -0.6}}, "structure": {"cell": {"a": 14.568, "b": 10.126, "c": 8.216, "beta": 101.91}, "sites": [["Ba", "4e", 0, 0.1776, 0.25], ["Ba", "8f", 0.1725, 0.4114, 0.7408], ["S", "8f", 0.0335, 0.4078, 0.9959], ["S", "8f", 0.2014, 0.2901, 0.4001], ["I", "8f", 0.1328, 0.0983, 0.9239]], "relaxed_in": "r²SCAN+rVV10", "starting_structure": "a calculated one from the Open Quantum Materials Database", "slab": {"atoms": 54, "thickness_A": 24.1, "surface_cell": {"a": 8.87, "b": 8.87, "gamma": 110.4}}}, "ground_state": {"method": "r²SCAN+rVV10", "program": "dft", "energy_above_hull_meV_per_atom": 0, "magnetic_order": "none"}, "notes_on_the_results": {"notes": ["Relaxing forms new S–S bonds of 2.09 Å in place of severed ones.", "It moves S atoms by up to 1.2 Å, so the values are of a face that has rearranged, and may no longer end as it was cut.", "The cut breaks 8.1 Ba–S (3.16 to 3.22 Å), 5.4 Ba–I (3.52 to 3.70 Å) and 2.7 S–S (2.10 to 2.11 Å) bonds per nm², for the two new faces together.", "Another cut of this face, which the learned potential puts about as low or lower, wasn't calculated to the end or failed a check."]}, "run_times": {"this_property": ["The learned potential PET-OMat, first guess at the structure, which DFT may not use (18 atoms): 12 s on 4 vCPUs (AMD EPYC).", "The learned potential PET-OMat, screening and relaxations of candidate slabs, 3 runs (at most 128 atoms): from 1.9 min (1 face) to 11 min (14 faces) on 16 vCPUs (AMD EPYC), summing to 15 min.", "r²SCAN+rVV10 single point, 18 runs: from 11 s (36 atoms, 18 k-points) to 7.9 min (108 atoms, 20 k-points, cell with vacuum) on 16 vCPUs (AMD EPYC), summing to 24 min.", "r²SCAN+rVV10 single point, 2 runs (18 atoms): 19 s (3×3×3 k-mesh) and 21 s (24 k-points) on 4 vCPUs (AMD EPYC).", "r²SCAN+rVV10 relaxation in a fixed cell, 6 runs (cell with vacuum): from 29 s (36 atoms, 4 k-points, 7 steps) to 72 s (108 atoms, 2 k-points, 5 steps) on 16 vCPUs (AMD EPYC), summing to 4.5 min.", "r²SCAN+rVV10 single point with band energies, 3 runs (cell with vacuum): from 1.7 min (54 atoms, 9 k-points, bands at 20 k-points) to 5.2 min (108 atoms, 6 k-points, bands at 17 k-points) on 16 vCPUs (AMD EPYC), summing to 8.8 min.", "r²SCAN+rVV10 single point with band energies, 2 runs (18 atoms, bands at 1 k-point): 17 s (12 k-points) and 19 s (18 k-points) on 4 vCPUs (AMD EPYC).", "HSE06 single point with band energies (18 atoms, 18 k-points, bands at 2 k-points): 22 s on 32 vCPUs (AMD EPYC).", "HSE06 single point, 3 runs (cell with vacuum): from 66 s (36 atoms, 4 k-points) to 2.5 min (72 atoms, 2 k-points) on 16 vCPUs (AMD EPYC), summing to 5.0 min.", "Together these used 16 vCPU-hours.", "These runs were for 5 cuts of its faces together."]}}